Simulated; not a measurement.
{"formula": "BaF2", "space_group": "Pnma", "property": "quasiparticle band gap", "method": {"name": "G₀W₀ from r²SCAN, without phonons or spin–orbit coupling, but for the values that name the coupling", "program": "dft", "known_error": "In our tests on 11 crystals to which it gave over 7 eV, G₀W₀ from r²SCAN missed the measured band gap by 0.45 eV on average and by up to 0.9, and was too wide in all five oxides and too narrow in three of four fluorides."}, "notes": ["For the gap with spin–orbit coupling, each band edge is moved as the coupling moves it in r²SCAN.", "Excitons absorb light below this gap: in our calculations on halides by 0.1 eV in a network with a narrow gap, as in PbI₂, and by 0.5 to 2.3 eV where the gap is wide or the complexes are separate, as in NaCl, LiF and Cs₂TiBr₆.", "The DFT code gives the quasiparticle levels, and our own scripts extrapolate them in plane waves and k-points and interpolate them onto a denser mesh of k-points.", "Coordinates of k are in the reciprocal axes of the conventional cell.", "The remaining notes are on the crystal's structure and ground state.", "A real form can lie above another if it is made at high pressure or temperature. DFT can also misrank two forms, as r²SCAN puts rutile above anatase, and hcp Co above bcc."], "caution": "Some of these results are doubtful; see the notes after them.", "structure": {"cell": {"a": 6.692, "b": 4.042, "c": 7.929}, "sites": [["Ba", "4c", 0.2492, 0.25, 0.1161], ["F", "4c", 0.3578, 0.25, 0.4308], ["F", "4c", 0.4699, 0.25, 0.8305]], "relaxed_in": "r²SCAN", "starting_structure": "a calculated one from the Materials Project"}, "values": {"band_gap_eV": 10.93, "gap_type": "direct, or nearly so", "valence_top_at": "Γ", "conduction_bottom_at": "Γ", "least_direct_gap_eV": 10.93, "numerical_error_eV": 0.14, "quasiparticle_weight_at_valence_top": 0.79, "quasiparticle_weight_at_conduction_bottom": 0.88, "gap_between_the_same_states_in_r²SCAN_eV": 7.96, "gap_between_the_same_states_with_bare_exchange_eV": 19.1, "band_gap_with_spin_orbit_eV": 10.9, "least_direct_gap_with_spin_orbit_eV": 10.9}, "measured": ["Measured on BaF2 (cubic fluorite, Fm-3m): band gap 11.0 eV.", "Measured on BaF2 (Fm-3m): band gap 10.5 eV.", "Measured on BaF2 (Fm-3m): band gap 10.6 eV.", "Measured on BaF2 (Fm-3m): smallest direct gap 11.0 eV (far-UV reflectance).", "Measured on BaF2 (fluorite, Fm-3m): smallest direct gap 11.0 eV (single crystal, Γ15-Γ1 interband transition, above exciton peak, reflection spectra)."], "ground_state": {"method": "r²SCAN", "program": "dft", "energy_above_hull_meV_per_atom": 20, "band_gap_eV": 7.75, "magnetic_order": "none"}, "notes_on_the_results": {"notes": ["Other k-points, in another valley or along a flat band, lie so near an edge in energy that whether the gap is direct is too close to tell. Taken at face value, the valence band is 0.05 eV lower at a point near k = (0.3, 0, 0) than at Γ.", "G₀W₀ changes the order of the bands at the bottom's k-point: another state there starts 0.21 eV lower in r²SCAN, but G₀W₀ lifts it further.", "On 32 k-points, with the screening and the empty bands cut off at 100 eV, G₀W₀'s gap is an unconverged 10.25 eV. Extrapolating the mesh, from 16 and 32 points, changes that by −0.01 eV. Extrapolating the basis, by runs with harder PAW files and cutoffs of up to 260 eV on a coarser mesh, and by a remainder that is fitted to higher cutoffs in small cells, changes it by +0.68 eV. The numerical error is about ±0.14 eV, mostly from the basis.", "Leaving out phonons usually makes so wide a gap wider than the real one, but G₀W₀ itself can fall short here, and the two errors then partly cancel: against measured gaps with the phonons' narrowing removed, G₀W₀ from r²SCAN was 0.3 eV too narrow in MgO and 0.9 in LiF.", "The remaining notes are on the crystal's structure and ground state.", "The crystal lies 20 meV per atom above another structure of this formula, a measured one (COD 9009004) in space group Fm-3m."]}, "run_times": {"this_property": ["G₀W₀@r²SCAN quasiparticle energies with their ground state, 5 runs (12 atoms): from 7 s (2 k-points, 535 bands, 100 eV screening cutoff) to 54 s (2 k-points, 2,090 bands, 260 eV screening cutoff) on 4 vCPUs (AMD EPYC), summing to 2.2 min.", "G₀W₀@r²SCAN quasiparticle energies with their ground state (12 atoms, 32 k-points, 535 bands, 100 eV screening cutoff): 29 s on 16 vCPUs (AMD EPYC).", "r²SCAN single point with band energies (12 atoms, 54 k-points, bands at 6 k-points): 7 s on 4 vCPUs (AMD EPYC).", "r²SCAN+SOC single point with band energies (12 atoms, 54 k-points, with a search for the band edges over many further k-points): 7 s on 16 vCPUs (AMD EPYC).", "Together these used 19 vCPU-minutes."]}}